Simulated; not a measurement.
{"formula": "LaScNi2", "space_group": "Amm2", "property": "Bader charges", "method": {"name": "r²SCAN, with Bader's analysis of the density", "program": "our DFT code", "known_error": "In our tests on over 100 crystals, our DFT code's and VASP's mean charges of an element differed by 0.01 e in the median, and by about 0.3 e at most, in perchlorates, where our DFT code's match a calculation with all the electrons."}, "notes": ["A Bader charge is not an oxidation state: in a salt it's usually smaller, and in an alloy it also counts how the atoms share the space.", "Our own script averages the atoms' charges, and gives any maximum of the density on a bond between two like atoms of a non-metal or metalloid to those atoms.", "Electrons between the atoms, as in an electride, count as an atom's unless the density has a maximum there."], "values": {"mean_charges_e": {"La": 1.09, "Sc": 1.45, "Ni": -1.27}, "mean_basin_volumes_Å3": {"La": 22.4, "Sc": 12.8, "Ni": 21.1}}, "structure": {"cell": {"a": 4.309, "b": 3.598, "c": 9.987}, "sites": [["La", "2a", 0, 0, 0], ["Sc", "2b", 0.5, 0, 0.2762], ["Ni", "2a", 0, 0, 0.7261], ["Ni", "2b", 0.5, 0, 0.5821]], "relaxed_in": "r²SCAN", "starting_structure": "a calculated one from the Alexandria database"}, "ground_state": {"method": "r²SCAN", "program": "our DFT code", "energy_above_hull_meV_per_atom": 80, "magnetic_order": "none"}, "run_times": {"this_property": ["Our DFT code, r²SCAN single point with Bader charges (4 atoms, 3,000 k-points): 56 s on 4 vCPUs (AMD EPYC)."]}}